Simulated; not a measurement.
{"series": "Loss of X from Co(CO)2X as a radical, in the gas", "what_changes": "the ligand X", "about": "These values are gathered from the members' own records, and the series may have further members that aren't given here. A pair of members is compared in the methods that have both. The methods disagree on it if two put it in opposite orders, each by more than any stated margin, and it's otherwise too close to tell if one is within that margin. Signs are counted likewise. A percentage is null where the mean size is within the margin. Agreement between methods doesn't show that they're right.", "quantities": [{"quantity": "the reaction's enthalpy at 298 K, in kJ/mol", "methods_and_checks": ["Single points, in Gaussian bases, on PBE0-D3(BJ) structures, with shared vibrational and spin–orbit terms. CCSD(T) is in a triple-zeta basis, with MP2's correction to quadruple zeta. A member may never have been made. The check that follows covers only the members that are marked as within it. On 30 measured transition metals' bond enthalpies (nearly all to F, Cl or methyl, and none of them to Zr or Hf), ωB97M-V is off by a mean of 18 kJ/mol (4.8%), and passes the marks that were set beforehand."], "members": [{"member": "CoCp(CO)2 (X = Cp)", "note": "ωB97M-V's reaction energy is 70 kJ/mol below CCSD(T)'s 418 (both electronic), so the main value is unsure. CCSD(T) is unsure for CoCp(CO)2, whose T1 diagnostic is 0.043. Its own record has more doubts.", "ωB97M-V": 325.6, "PBE0-D3(BJ)": 330.3, "r²SCAN-D4": 367.7, "ωB97M(2)": 474.9, "CCSD(T)": 395.8}, {"member": "Co(MeCp)(CO)2 (X = MeCp, methylcyclopentadienyl)", "note": "ωB97M-V's reaction energy is 75 kJ/mol below CCSD(T)'s 414 (both electronic), so the main value is unsure. CCSD(T) is unsure for Co(MeCp)(CO)2, whose T1 diagnostic is 0.042. Its own record has more doubts.", "ωB97M-V": 318.7, "PBE0-D3(BJ)": 322.6, "r²SCAN-D4": 361.3, "ωB97M(2)": 474.3, "CCSD(T)": 393.7}, {"member": "Co(acac)(CO)2 (X = acac, acetylacetonato)", "note": "The reaction energy by ωB97M(2) lies 37 kJ/mol outside the range of ωB97M-V, PBE0-D3(BJ) and r²SCAN-D4. Either side may be wrong, as where one determinant describes a species badly. The methods disagree on the spin of Co(acac)(CO)2: the singlet is lower in r²SCAN-D4 and ωB97M(2). Every value is for the triplet.", "ωB97M-V": 350.6, "PBE0-D3(BJ)": 349.1, "r²SCAN-D4": 362.5, "ωB97M(2)": 312.1, "CCSD(T)": 354.2}], "agreement": {"margin": 4.0, "all methods": {"on_each_member's_sign": {"agree": 3, "disagree": 0}, "on_each_pair's_order": {"agree": 0, "disagree": 2, "too_close_to_tell": 1}}, "PBE0-D3(BJ) against ωB97M-V": {"on_each_member's_sign": {"agree": 3, "disagree": 0}, "on_each_pair's_order": {"agree": 3, "disagree": 0}, "mean_difference": 2.37, "mean_absolute_difference_as_percent_of_the_mean_size": 1.0, "mean_absolute_difference_in_changes_between_members_as_percent_of_their_mean_size": 19.4}, "r²SCAN-D4 against ωB97M-V": {"on_each_member's_sign": {"agree": 3, "disagree": 0}, "on_each_pair's_order": {"agree": 1, "disagree": 1, "too_close_to_tell": 1}, "mean_difference": 32.2, "mean_absolute_difference_as_percent_of_the_mean_size": 9.7, "mean_absolute_difference_in_changes_between_members_as_percent_of_their_mean_size": 96.2}, "ωB97M(2) against ωB97M-V": {"on_each_member's_sign": {"agree": 3, "disagree": 0}, "on_each_pair's_order": {"agree": 0, "disagree": 2, "too_close_to_tell": 1}, "mean_difference": 88.8, "mean_absolute_difference_as_percent_of_the_mean_size": 34.5, "mean_absolute_difference_in_changes_between_members_as_percent_of_their_mean_size": 608.5}, "CCSD(T) against ωB97M-V": {"on_each_member's_sign": {"agree": 3, "disagree": 0}, "on_each_pair's_order": {"agree": 0, "disagree": 2, "too_close_to_tell": 1}, "mean_difference": 49.6, "mean_absolute_difference_as_percent_of_the_mean_size": 15.0, "mean_absolute_difference_in_changes_between_members_as_percent_of_their_mean_size": 223.8}}}]}